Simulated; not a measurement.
{"formula": "RhBi3", "space_group": "Im-3", "property": "optical response and colour of a metal", "method": {"name": "r²SCAN+rVV10", "program": "dft", "known_error": "In our tests on 21 metals, its reflectance near 633 nm missed the measured one by 4 percentage points in the median, but by 19 to 28 in copper, TiN and AuAl₂, and in an earlier test by 38 in VN."}, "notes": ["The spectrum is that of independent particles, without local fields or spin–orbit coupling. The free electrons' damping isn't calculated, but taken as 0.1 eV. The transitions between bands are smeared by 0.1 eV, and their lifetimes, which would smooth peaks and dips, are left out.", "A reflectance is a flat surface's at normal incidence, and the colour is that of its mirror reflection in daylight. They and ε are means over polarisations. The film is free-standing and has that mean ε, and the sunlight is AM1.5G. The sphere is far smaller than the wavelength, and a value for a range is a mean over photon energy."], "caution": "Some of these results are doubtful; see the notes after them.", "structure": {"cell": {"a": 9.655}, "sites": [["Rh", "8c", 0.25, 0.25, 0.25], ["Bi", "24g", 0, 0.1574, 0.3359]], "relaxed_in": "r²SCAN+rVV10", "starting_structure": "a guess, made by putting other elements into another crystal's structure, and relaxing or resizing it with learned potentials"}, "values": {"unscreened_plasma_energy_of_free_electrons_eV": null, "lowest_plasmon_eV": null, "interband_onset_eV": null, "reflectance_percent": {"450 nm": 61, "550 nm": 60, "633 nm": 63, "650 nm": 63}, "permittivity_at_633_nm": {"ε1": -2.4, "ε2": 33}, "interband_ε2": {"0.5 eV": 11, "0.75 eV": 25, "1 eV": 44, "1.25 eV": 45, "1.5 eV": 48, "2 eV": 32, "3 eV": 15, "5 eV": 6.2}, "plasmonic_quality_−ε1/ε2_at_633_nm": 0.07, "colour_CIELAB": {"L*": 82, "a*": 1, "b*": 1, "C*": 1}, "sunlight_absorbed_by_an_opaque_piece_percent": 39, "daylight_through_a_10_nm_film_percent": 15, "absorption_of_a_small_sphere_in_water_um2_per_um3": {"400 to 700 nm": 12, "700 to 1350 nm": 2.5}, "mean_interband_ε2_from_800_to_2500_nm": 37}, "ground_state": {"method": "r²SCAN+rVV10", "program": "dft", "energy_above_hull_meV_per_atom": 1, "magnetic_order": "none"}, "notes_on_the_results": {"notes": ["In this method it is a semimetal, whose few free carriers depend on how the Fermi level is smeared. Their plasma energy comes out about 1.2 eV, which is too rough to count as a value, and the plasmon gets none either.", "Up to 8 eV, the mean ε₂ of the transitions between bands has a local peak of 51 at 1.4 eV. It is already over 1 at 0.3 eV, the lowest energy that is looked at, so no onset is given.", "The absorption of a small sphere of it in water has no strong, clear peak between 0.5 and 5 eV, but rises to 82 μm² per μm³ by 5 eV. The sphere's plasmon needs ε₁ near −3.5 and a small ε₂.", "The remaining notes are on the crystal's structure and ground state.", "An estimate puts this formula's other structure higher. It rests on a stored DFT result in the DFT code's r²SCAN+D4, shifted by a fit to the scale of the DFT code's r²SCAN+rVV10. Only the shift depends on a structure that a learned potential relaxed.", "Spin–orbit coupling takes the ground state's density of states at the Fermi level from 0.06 to 0.09 per eV per atom."]}, "run_times": {"this_property": ["r²SCAN+rVV10 single point with independent-particle optics (16 atoms, 6×6×6 k-mesh, 268 bands, k·p interpolation between the k-points): 85 s on 16 vCPUs (Intel Xeon)."]}}